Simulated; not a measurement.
{"series": "Ions by the loss of Br from SnBr₃₋ₙIₙ, in the gas", "what_changes": "the number of Br ligands that I replaces, n", "about": "These values are gathered from the members' own records, and the series may have further members that aren't given here. A pair of members is compared in the methods that have both. The methods disagree on it if two put it in opposite orders, each by more than any stated margin, and it's otherwise too close to tell if one is within that margin. Signs are counted likewise. A percentage is null where the mean size is within the margin. Agreement between methods doesn't show that they're right.", "quantities": [{"quantity": "the threshold at 0 K of dissociative attachment, with the electron on what is lost, in eV", "methods_and_checks": ["A threshold is the least energy that an electron has to bring for the parts at rest, with no barrier or resonance calculated, and a negative one means that the step gives out energy. Single points in PySCF, in a triple-zeta basis with diffuse functions (quadruple zeta for CCSD(T)), on ωB97X-D3(BJ) structures, with a shared spin–orbit shift and, unless the value is vertical, zero-point energy. A member may never have been made. Each ion has the lowest form that any start reached. Other isomers weren't searched for, and may lie lower. Thresholds of attachment aren't checked against measurements."], "members": [{"member": "e⁻ + SnBr3 → SnBr2 + Br⁻", "ωB97M-V": -1.85, "PBE0-D3(BJ)": -1.72, "r²SCAN-D4": -1.69, "B2GP-PLYP-D3(BJ)": -1.85, "CCSD(T)": -1.9}, {"member": "e⁻ + SnBr2I → SnBrI + Br⁻", "ωB97M-V": -1.76, "PBE0-D3(BJ)": -1.64, "r²SCAN-D4": -1.61, "B2GP-PLYP-D3(BJ)": -1.76, "CCSD(T)": -1.8}, {"member": "e⁻ + SnBrI2 → SnI2 + Br⁻", "ωB97M-V": -1.68, "PBE0-D3(BJ)": -1.57, "r²SCAN-D4": -1.54, "B2GP-PLYP-D3(BJ)": -1.68, "CCSD(T)": -1.72}], "agreement": {"margin": 0.05, "all methods": {"on_each_member's_sign": {"agree": 3, "disagree": 0}, "on_each_pair's_order": {"agree": 3, "disagree": 0}}, "PBE0-D3(BJ) against ωB97M-V": {"on_each_member's_sign": {"agree": 3, "disagree": 0}, "on_each_pair's_order": {"agree": 3, "disagree": 0}, "mean_difference": 0.12, "mean_absolute_difference_as_percent_of_the_mean_size": 6.8, "mean_absolute_difference_in_changes_between_members_as_percent_of_their_mean_size": 11.8}, "r²SCAN-D4 against ωB97M-V": {"on_each_member's_sign": {"agree": 3, "disagree": 0}, "on_each_pair's_order": {"agree": 3, "disagree": 0}, "mean_difference": 0.15, "mean_absolute_difference_as_percent_of_the_mean_size": 8.5, "mean_absolute_difference_in_changes_between_members_as_percent_of_their_mean_size": 11.8}, "B2GP-PLYP-D3(BJ) against ωB97M-V": {"on_each_member's_sign": {"agree": 3, "disagree": 0}, "on_each_pair's_order": {"agree": 3, "disagree": 0}, "mean_difference": 0.0, "mean_absolute_difference_as_percent_of_the_mean_size": 0.0, "mean_absolute_difference_in_changes_between_members_as_percent_of_their_mean_size": 0.0}, "CCSD(T) against ωB97M-V": {"on_each_member's_sign": {"agree": 3, "disagree": 0}, "on_each_pair's_order": {"agree": 3, "disagree": 0}, "mean_difference": -0.0433, "mean_absolute_difference_as_percent_of_the_mean_size": 2.5, "mean_absolute_difference_in_changes_between_members_as_percent_of_their_mean_size": 5.9}}}, {"quantity": "the threshold at 0 K of dissociative ionisation, in eV", "methods_and_checks": ["A threshold is the least energy that an electron has to bring for the parts at rest, with no barrier or resonance calculated, and a negative one means that the step gives out energy. Single points in PySCF, in a triple-zeta basis with diffuse functions (quadruple zeta for CCSD(T)), on ωB97X-D3(BJ) structures, with a shared spin–orbit shift and, unless the value is vertical, zero-point energy. A member may never have been made. Each ion has the lowest form that any start reached. Other isomers weren't searched for, and may lie lower. The check that follows covers only the members that are marked as within it. On 16 measured thresholds of dissociative ionisation (of halomethanes, three hydrides and three carbonyls), ωB97M-V is off by a mean of 0.25 eV (2.1%), which passes the limit of 3% that was set beforehand, as do its trends."], "members": [{"member": "e⁻ + SnBr3 → SnBr2⁺ + Br + 2 e⁻", "ωB97M-V": 10.86, "PBE0-D3(BJ)": 10.92, "r²SCAN-D4": 11.0, "B2GP-PLYP-D3(BJ)": 10.87, "CCSD(T)": 10.89}, {"member": "e⁻ + SnBr2I → SnBrI⁺ + Br + 2 e⁻", "ωB97M-V": 10.51, "PBE0-D3(BJ)": 10.57, "r²SCAN-D4": 10.68, "B2GP-PLYP-D3(BJ)": 10.47, "CCSD(T)": 10.54}, {"member": "e⁻ + SnBrI2 → SnI2⁺ (rearranged) + Br + 2 e⁻", "note": "SnI2⁺ has 1 new I–I contact at a bonding distance (3.15 Å). So this value isn't comparable with an intact ion's.", "ωB97M-V": 10.29, "PBE0-D3(BJ)": 10.32, "r²SCAN-D4": 10.44, "B2GP-PLYP-D3(BJ)": 10.21, "CCSD(T)": 10.29}], "agreement": {"margin": 0.05, "all methods": {"on_each_member's_sign": {"agree": 3, "disagree": 0}, "on_each_pair's_order": {"agree": 3, "disagree": 0}}, "PBE0-D3(BJ) against ωB97M-V": {"on_each_member's_sign": {"agree": 3, "disagree": 0}, "on_each_pair's_order": {"agree": 3, "disagree": 0}, "mean_difference": 0.05, "mean_absolute_difference_as_percent_of_the_mean_size": 0.5, "mean_absolute_difference_in_changes_between_members_as_percent_of_their_mean_size": 5.3}, "r²SCAN-D4 against ωB97M-V": {"on_each_member's_sign": {"agree": 3, "disagree": 0}, "on_each_pair's_order": {"agree": 3, "disagree": 0}, "mean_difference": 0.153, "mean_absolute_difference_as_percent_of_the_mean_size": 1.5, "mean_absolute_difference_in_changes_between_members_as_percent_of_their_mean_size": 5.3}, "B2GP-PLYP-D3(BJ) against ωB97M-V": {"on_each_member's_sign": {"agree": 3, "disagree": 0}, "on_each_pair's_order": {"agree": 3, "disagree": 0}, "mean_difference": -0.0367, "mean_absolute_difference_as_percent_of_the_mean_size": 0.4, "mean_absolute_difference_in_changes_between_members_as_percent_of_their_mean_size": 15.8}, "CCSD(T) against ωB97M-V": {"on_each_member's_sign": {"agree": 3, "disagree": 0}, "on_each_pair's_order": {"agree": 3, "disagree": 0}, "mean_difference": 0.02, "mean_absolute_difference_as_percent_of_the_mean_size": 0.2, "mean_absolute_difference_in_changes_between_members_as_percent_of_their_mean_size": 5.3}}}, {"quantity": "the threshold at 0 K of dissociative attachment, with the electron on what remains, in eV", "methods_and_checks": ["A threshold is the least energy that an electron has to bring for the parts at rest, with no barrier or resonance calculated, and a negative one means that the step gives out energy. Single points in PySCF, in a triple-zeta basis with diffuse functions (quadruple zeta for CCSD(T)), on ωB97X-D3(BJ) structures, with a shared spin–orbit shift and, unless the value is vertical, zero-point energy. A member may never have been made. Each ion has the lowest form that any start reached. Other isomers weren't searched for, and may lie lower. Thresholds of attachment aren't checked against measurements."], "members": [{"member": "e⁻ + SnBr3 → SnBr2⁻ + Br", "ωB97M-V": -0.36, "PBE0-D3(BJ)": -0.19, "r²SCAN-D4": -0.13, "B2GP-PLYP-D3(BJ)": -0.29, "CCSD(T)": -0.36}, {"member": "e⁻ + SnBr2I → SnBrI⁻ + Br", "ωB97M-V": -0.37, "PBE0-D3(BJ)": -0.2, "r²SCAN-D4": -0.14, "B2GP-PLYP-D3(BJ)": -0.29, "CCSD(T)": -0.36}, {"member": "e⁻ + SnBrI2 → SnI2⁻ + Br", "ωB97M-V": -0.4, "PBE0-D3(BJ)": -0.21, "r²SCAN-D4": -0.16, "B2GP-PLYP-D3(BJ)": -0.29, "CCSD(T)": -0.37}], "agreement": {"margin": 0.05, "all methods": {"on_each_member's_sign": {"agree": 3, "disagree": 0}, "on_each_pair's_order": {"agree": 0, "disagree": 0, "too_close_to_tell": 3}}, "PBE0-D3(BJ) against ωB97M-V": {"on_each_member's_sign": {"agree": 3, "disagree": 0}, "on_each_pair's_order": {"agree": 0, "disagree": 0, "too_close_to_tell": 3}, "mean_difference": 0.177, "mean_absolute_difference_as_percent_of_the_mean_size": 46.9, "mean_absolute_difference_in_changes_between_members_as_percent_of_their_mean_size": null}, "r²SCAN-D4 against ωB97M-V": {"on_each_member's_sign": {"agree": 3, "disagree": 0}, "on_each_pair's_order": {"agree": 0, "disagree": 0, "too_close_to_tell": 3}, "mean_difference": 0.233, "mean_absolute_difference_as_percent_of_the_mean_size": 61.9, "mean_absolute_difference_in_changes_between_members_as_percent_of_their_mean_size": null}, "B2GP-PLYP-D3(BJ) against ωB97M-V": {"on_each_member's_sign": {"agree": 3, "disagree": 0}, "on_each_pair's_order": {"agree": 0, "disagree": 0, "too_close_to_tell": 3}, "mean_difference": 0.0867, "mean_absolute_difference_as_percent_of_the_mean_size": 23.0, "mean_absolute_difference_in_changes_between_members_as_percent_of_their_mean_size": null}, "CCSD(T) against ωB97M-V": {"on_each_member's_sign": {"agree": 3, "disagree": 0}, "on_each_pair's_order": {"agree": 0, "disagree": 0, "too_close_to_tell": 3}, "mean_difference": 0.0133, "mean_absolute_difference_as_percent_of_the_mean_size": 3.5, "mean_absolute_difference_in_changes_between_members_as_percent_of_their_mean_size": null}}}]}